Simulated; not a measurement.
{"formula": "KBaAg2Te4", "space_group": "I4mm", "property": "plasma frequency and Fermi velocity", "method": {"name": "r²SCAN+rVV10", "program": "The DFT code and BoltzTraP2 26.3.1", "known_error": "In our tests on 28 metals, its plasma frequencies missed the measured ones by 13% in the median and were mostly too high, most of all in the magnets Fe and FeSn, at 1.7 and 2.6 times the measured."}, "notes": ["BoltzTraP2 interpolated the bands from 1368 irreducible k-points. The sums over the Fermi surface are at 300 K, without spin–orbit coupling. The plasma frequency is Drude's, unscreened. All electrons are taken to have one mean free path λ, which isn't calculated. Correlations that make electrons heavier are left out."], "caution": "Some of these results are doubtful; see the notes after them.", "structure": {"cell": {"a": 4.527, "c": 23.955}, "sites": [["K", "2a", 0, 0, 0], ["Ag", "4b", 0, 0.5, 0.1302], ["Ba", "2a", 0, 0, 0.7629], ["Te", "2a", 0, 0, 0.2089], ["Te", "2a", 0, 0, 0.5594], ["Te", "4b", 0, 0.5, 0.3794]], "relaxed_in": "r²SCAN+rVV10", "starting_structure": "a calculated one from the Materials Project"}, "values": {"plasma_frequency_eV": 4.48, "rms_fermi_velocity_1e5_m_per_s": 9.93, "resistivity_times_mean_free_path_1e-16_ohm_m2": 32.7, "lowest_plasma_frequency_eV": 0.14, "highest_plasma_frequency_eV": 5.48, "resistivity_times_mean_free_path_along_best_axis_1e-16_ohm_m2": 21.8, "resistivity_times_mean_free_path_along_worst_axis_1e-16_ohm_m2": null}, "ground_state": {"method": "r²SCAN+rVV10", "program": "dft", "energy_above_hull_meV_per_atom": 0, "magnetic_order": "none"}, "notes_on_the_results": {"notes": ["The plasma frequency is 5.48 eV in the ab plane and 0.14 along c, with a root mean square of 4.48. On their own k-mesh, these sums have 0.24 states per eV and atom at the Fermi level.", "The resistivity times λ is 21.8 × 10⁻¹⁶ Ω m² in the ab plane and 13000 along c, with a harmonic mean of 32.7. A product of over 999 isn't given as a value, since it is only rough, and the k-mesh's noise can make it far too low.", "A plasma frequency under 0.2 eV may be mostly the k-mesh's noise.", "The remaining notes are on the crystal's structure and ground state.", "Spin–orbit coupling takes the ground state's density of states at the Fermi level from 0.24 to 0.18 per eV per atom."]}, "run_times": {"this_property": ["r²SCAN+rVV10 single point with band energies (8 atoms, 243 k-points, bands at 40 k-points): 16 s on 4 vCPUs (AMD EPYC).", "r²SCAN+rVV10 single point with band energies, 8 runs (8 atoms, 243 k-points): from 8 s (bands at 87 k-points) to 46 s (bands at 320 k-points) on 16 vCPUs, summing to 3.6 min.", "BoltzTraP2, band interpolation and Boltzmann transport, 5 runs (8 atoms, 4 bands): from 5 s (40 irreducible k-points) to 15 s (1,368 irreducible k-points) on 4 vCPUs (Intel Xeon), summing to 42 s.", "Together these used 62 vCPU-minutes."]}}